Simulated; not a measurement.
{"formula": "MnFeO3", "space_group": "Ibca", "property": "Bader charges", "method": {"name": "r²SCAN+U (U = 1.7 eV on Mn and 2.5 eV on Fe), with Bader's analysis of the density", "program": "our DFT code", "known_error": "In our tests on over 100 crystals, our DFT code's and VASP's mean charges of an element differed by 0.01 e in the median, and by about 0.3 e at most, in perchlorates, where our DFT code's match a calculation with all the electrons."}, "notes": ["A Bader charge is not an oxidation state: in a salt it's usually smaller, and in an alloy it also counts how the atoms share the space.", "Our own script averages the atoms' charges, and gives any maximum of the density on a bond between two like atoms of a non-metal or metalloid to those atoms.", "The remaining notes are on the crystal's structure and ground state.", "In our tests on oxides, the gap in r²SCAN with a U missed measured ones by 0.5 eV on average, and was about as often too wide as too narrow.", "r²SCAN+U can choose the wrong magnetic order, or give one to a crystal that really has none."], "caution": "The crystal's structure or ground state is in some doubt; see the notes after the results.", "structure": {"cell": {"a": 9.402, "b": 9.504, "c": 9.44}, "sites": [["Mn", "8c", 0.2166, 0, 0.25], ["Mn", "8d", 0.25, 0.2182, 0], ["Fe", "8a", 0, 0, 0], ["Fe", "8e", 0, 0.25, 0.2892], ["O", "16f", 0.0833, 0.1251, 0.1472], ["O", "16f", 0.1332, 0.1435, 0.4204], ["O", "16f", 0.1425, 0.0936, 0.8641]], "relaxed_in": "r²SCAN+U (U = 1.7 eV on Mn and 2.5 eV on Fe)", "starting_structure": "a calculated one from the Materials Project"}, "values": {"mean_charges_e": {"Mn": 1.82, "Fe": 1.93, "O": -1.25}, "mean_basin_volumes_Å3": {"Mn": 8.5, "Fe": 7.8, "O": 12.1}}, "ground_state": {"method": "r²SCAN+U", "program": "our DFT code", "energy_above_hull_meV_per_atom": 17, "magnetic_order": "antiferromagnetic", "kind_of_order_is_decided_in_this_method": false}, "notes_on_the_results": {"notes": ["The remaining notes are on the crystal's structure and ground state.", "The magnetic order is undecided, since the lowest states are too close to rank with confidence.", "In rougher runs, whose k-points may differ, another magnetic order lies only 1.1 meV per Mn or Fe atom above the one that is given, and has a gap in r²SCAN+U that is about 0.5 eV narrower.", "In its magnetic order, a distortion shifts atoms by up to 0.03 Å, which is averaged out in the structure that is given."]}, "run_times": {"this_property": ["Our DFT code, r²SCAN+U single point with Bader charges (80 atoms, 54 k-points, spin-polarised): 6.8 min on 16 vCPUs (Intel Xeon)."]}}